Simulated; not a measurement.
{"formula": "SrRu2Si2", "space_group": "Fddd", "property": "plasma frequency and Fermi velocity", "method": {"name": "r²SCAN", "program": "The DFT code and BoltzTraP2 26.3.1", "known_error": "In our tests on 28 metals, its plasma frequencies missed the measured ones by 13% in the median and were mostly too high, most of all in the magnets Fe and FeSn, at 1.7 and 2.6 times the measured."}, "notes": ["BoltzTraP2 interpolated the bands from 3507 irreducible k-points. The sums over the Fermi surface are at 300 K, without spin–orbit coupling. The plasma frequency is Drude's, unscreened. All electrons are taken to have one mean free path λ, which isn't calculated. Correlations that make electrons heavier are left out."], "structure": {"origin_choice": 2, "cell": {"a": 6.182, "b": 10.234, "c": 12.218}, "sites": [["Sr", "8a", 0.125, 0.125, 0.125], ["Ru", "16g", 0.125, 0.125, 0.502], ["Si", "16f", 0.125, 0.4471, 0.125]], "relaxed_in": "r²SCAN", "starting_structure": "a calculated one from the Alexandria database"}, "values": {"plasma_frequency_eV": 1.77, "rms_fermi_velocity_1e5_m_per_s": 3.31, "resistivity_times_mean_free_path_1e-16_ohm_m2": 55.7, "lowest_plasma_frequency_eV": 1.3, "highest_plasma_frequency_eV": 2.35, "resistivity_times_mean_free_path_along_best_axis_1e-16_ohm_m2": 33.4, "resistivity_times_mean_free_path_along_worst_axis_1e-16_ohm_m2": 97.1}, "ground_state": {"method": "r²SCAN", "program": "dft", "energy_above_hull_meV_per_atom": 0, "magnetic_order": "none"}, "notes_on_the_results": {"notes": ["The plasma frequency is 2.35 eV along b, 1.48 along a and 1.30 along c, with a root mean square of 1.77. On their own k-mesh, these sums have 0.21 states per eV and atom at the Fermi level.", "The resistivity times λ is 33.4 × 10⁻¹⁶ Ω m² along b, 73.6 along a and 97.1 along c, with a harmonic mean of 55.7."]}, "run_times": {"this_property": ["r²SCAN single point with band energies, 11 runs (10 atoms, 240 k-points): from 10 s (bands at 200 k-points) to 33 s (bands at 1,323 k-points) on 16 vCPUs, summing to 3.7 min.", "BoltzTraP2, band interpolation and Boltzmann transport, 4 runs (10 atoms, 4 bands): from 2 s (79 irreducible k-points) to 10 s (1,323 irreducible k-points) on 4 vCPUs (AMD EPYC), summing to 17 s.", "BoltzTraP2, band interpolation and Boltzmann transport (10 atoms, 4 bands, 3,507 irreducible k-points): 43 s on 32 vCPUs (Intel Xeon).", "Together these used 84 vCPU-minutes."]}}